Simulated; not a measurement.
{"formula": "ZnGeO3", "space_group": "R-3", "property": "vacancy", "of": {"defect": "Zn vacancy", "charge": 0}, "method": {"name": "r²SCAN supercell, relaxed in a fixed cell", "program": "dft", "known_error": "In 25 pure metals the vacancy's energy was 0.3 eV from the measured one on average and up to 1.1 eV off, and five vacancies other than O's in compounds with a gap were 0.2 to 1.1 eV too low; no alloy or metallic compound was checked, and of magnetic compounds only two oxides, whose O vacancies were 0.3 and 0.9 eV too high."}, "notes": ["It is in a supercell of 130 atoms that repeats every 11.3 Å.", "In the compound the chemical potential of Zn is at most its element's, and wherever it is lower, the vacancy costs less by as much.", "Only the neutral defect was calculated, though in a crystal with a gap a charged one may cost less.", "The remaining notes are on the crystal's structure and ground state.", "The gap in r²SCAN is typically 20 to 30% too narrow, by our tests."], "caution": "Some of these results are doubtful; see the notes after them.", "structure": {"cell": {"a": 4.966, "c": 13.852}, "sites": [["Zn", "6c", 0, 0, 0.1326], ["Ge", "6c", 0, 0, 0.3437], ["O", "18f", 0.015, 0.3765, 0.9237]], "relaxed_in": "r²SCAN", "starting_structure": "a calculated one from the Materials Project"}, "values": {"formation_energy_with_its_atom_put_in_its_element_eV": 6.82, "the_same_with_no_atom_moved_eV": 7.29, "element_as": "hcp Zn (space group P6_3/mmc)", "change_of_net_moment_muB": 1.9}, "ground_state": {"method": "r²SCAN", "program": "dft", "energy_above_hull_meV_per_atom": 16, "magnetic_order": "none"}, "notes_on_the_results": {"notes": ["Relaxing moves the nearest atoms: 6 O by 0.08 Å outwards.", "The crystal's gap in r²SCAN is 3.19 eV, and the vacancy leaves 2.0 holes in the valence band or near it.", "Many real oxides, nitrides and halides trap a hole on one or two anions beside a cation's vacancy, and a functional without exact exchange tends to spread it. So such a vacancy's empty levels may lie much deeper in the gap, and nothing here shows that it is a shallow acceptor.", "A learned potential (PET-OMat) gave DFT its first guess, and found no other low minimum by pushing the atoms around this vacancy. Four further starting structures for DFT had a new bond between two of the vacancy's anions. Those gave no clearly lower form. Also relaxed: the same site from a starting structure with bonded anions, 0.09 eV higher (its largest move is O's 0.90 Å and its shortest new contact is O–O at 1.49 Å); the same site from a starting structure with bonded anions, 0.70 eV higher (its largest move is O's 0.96 Å, its shortest new contact is O–O at 1.50 Å and its highest filled level lies about 0.7 eV above the valence band); the same site from a starting structure with bonded anions, 0.74 eV higher (its largest move is O's 1.02 Å and its shortest new contact is O–O at 1.50 Å); the same site from a starting structure with bonded anions, 1.49 eV higher.", "The remaining notes are on the crystal's structure and ground state.", "Learned potentials relaxed some other structures of this formula and put them higher, and DFT didn't calculate them, so one may still be lower."]}, "run_times": {"this_property": ["The learned potential PET-OMat, relaxations of a supercell with a vacancy (129 atoms, 1 defect position): 56 s on 16 vCPUs (AMD EPYC).", "r²SCAN relaxation in a fixed cell, 7 runs (2×2×2 k-mesh): from 35 s (129 atoms, 4 steps) to 2.5 min (129 atoms, 11 steps) on 16 vCPUs (AMD EPYC), summing to 11 min.", "r²SCAN single point, 15 runs (129 atoms): from 52 s (2×2×2 k-mesh, spin-polarised) to 2.3 min (3×3×3 k-mesh) on 16 vCPUs (AMD EPYC), summing to 24 min.", "r²SCAN single point, 2 runs (10 atoms): 11 s (104 k-points) and 23 s (351 k-points) on 4 vCPUs (Intel Xeon 6975P-C).", "Together these used 9.7 vCPU-hours.", "Its runs, timed or not, include those on the perfect crystal, but not any shared ones behind its element's energy."]}}